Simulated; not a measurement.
{"formula": "CaThGa3", "space_group": "Cmcm", "property": "electric field gradients and quadrupole couplings", "method": {"name": "r²SCAN", "program": "dft", "known_error": "In our tests on 74 crystals, 83 quadrupole couplings of various elements lay typically 10% from the measured ones, and within 25% four times in five, though small ones can be far off."}, "notes": ["The gradients are for atoms at rest. Vzz is the tensor's principal value of largest size. A coupling is the size of eQVzz/h, for the isotope's tabulated quadrupole moment Q (Stone, IAEA, INDC(NDS)-0833, 2021). A site's number counts its element's sites in the structure's order.", "Spin–orbit coupling is left out, which can move the gradients at and beside Th. In our tests it moved some heavy elements' by next to nothing, and Bi's in Bi₂Se₃ by over half.", "We haven't compared a gradient at Th with measurement, so the known error doesn't cover it."], "caution": "Some of these results are doubtful; see the notes after them.", "values": {"sites": {"Ca": {"Vzz_1e21_V_per_m2": 0.86, "asymmetry": 0.81, "isotope": "43Ca", "quadrupole_coupling_size_MHz": 0.849, "highest_NQR_line_MHz": 0.169}, "Th": {"Vzz_1e21_V_per_m2": -8.52, "asymmetry": 0.7, "isotope": "229Th", "quadrupole_coupling_size_MHz": 641, "highest_NQR_line_MHz": 178}, "Ga1": {"Vzz_1e21_V_per_m2": -2.86, "asymmetry": 0.31, "Vzz_axis": "along b", "isotope": "69Ga", "quadrupole_coupling_size_MHz": 11.8, "highest_NQR_line_MHz": 6.0}, "Ga2": {"Vzz_1e21_V_per_m2": -0.73, "asymmetry": 0.17, "Vzz_axis": "along a", "isotope": "69Ga", "quadrupole_coupling_size_MHz": 3.03, "highest_NQR_line_MHz": 1.52}, "Ga3": {"Vzz_1e21_V_per_m2": 2.72, "asymmetry": 0.21, "Vzz_axis": "along b (towards a neighbouring Ga)", "isotope": "69Ga", "quadrupole_coupling_size_MHz": 11.3, "highest_NQR_line_MHz": 5.67}}}, "structure": {"cell": {"a": 4.309, "b": 26.084, "c": 4.212}, "sites": [["Ca", "4c", 0, 0.2034, 0.25], ["Th", "4c", 0, 0.9289, 0.25], ["Ga", "4c", 0, 0.3293, 0.25], ["Ga", "4c", 0, 0.5239, 0.25], ["Ga", "4c", 0, 0.6181, 0.25]], "relaxed_in": "r²SCAN", "starting_structure": "a calculated one from the Alexandria database"}, "ground_state": {"method": "r²SCAN", "program": "dft", "energy_above_hull_meV_per_atom": 0, "magnetic_order": "none"}, "notes_on_the_results": {"notes": ["By Löwdin's projections, Ga1's p orbital along the axis of Vzz holds 0.94 electrons, and the two across it 0.81 each on average; Ga2's p orbital along the axis of Vzz holds 0.85 electrons, and the two across it 0.75 each on average; Ga3's p orbital along the axis of Vzz holds 0.75 electrons, and the two across it 0.83 each on average. These counts move charge from anions to cations, so they compare only between sites with like neighbours, and to about 0.03 electron. In our tests an imbalance of under 0.2 electron followed the gradient poorly.", "At Ca and Th, a coarser mesh of k-points may change the gradient by up to a quarter, or by 0.04 × 10²¹ V/m² where it is small.", "Where the asymmetry is near 1, Vzz's sign and axis say little."]}, "run_times": {"this_property": ["r²SCAN single point with electric field gradients, 2 runs (10 atoms): 11 s (832 k-points) and 16 s (1,760 k-points) on 16 vCPUs (AMD EPYC).", "r²SCAN single point (10 atoms, 384 k-points): 26 s on 4 vCPUs (AMD EPYC).", "Together these used 8.9 vCPU-minutes."]}}